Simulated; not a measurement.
{"formula": "YNiSb", "space_group": "F-43m", "property": "the paramagnet's gap, local moments and mass enhancement, from its d electrons' repulsion", "method": {"name": "DFT+DMFT, starting from the crystal as relaxed in r²SCAN", "program": "w2dynamics 1.1.5; Quantum ESPRESSO 7.5; TRIQS 4.0.2", "settings": {"double_counting": "fixed", "kelvin": 600, "anion_u": true}, "run_in": "r²SCAN+DMFT at 600 K with a fixed double counting", "by_quantity": ["band gap: r²SCAN+DMFT at 600 K with a fixed double counting, paramagnetic"], "in_general": "Dynamical mean-field theory solves open d shells' density–density repulsion by quantum Monte Carlo, without magnetic order, spin–orbit coupling or correlations between atoms. It starts from DFT, with a fixed U lowering anions' p levels. U is from linear response (±0.5 eV), and J 70% of the atom's. Gaps are mostly within 1 eV of measurement (Fe₂O₃'s is nearly doubled), γ within about threefold. Some Mott insulators stay metallic. Its bands are r²SCAN's, or PBEsol's if that loop fails, lets a d count run away or loses a high spin. In our tests its gaps on r²SCAN's and PBEsol's bands differed by up to about 0.8 eV, either way. On r²SCAN's its γ was lower in 9 of 10 metals, typically by 15%, and so further below measurement in 8. On r²SCAN's bands over a third of the high-spin oxides of Mn, Fe and Co didn't settle, and so got no values. On PBEsol's, the fluoride MnF₂'s gap is 2 to 4 eV too narrow. Quantum ESPRESSO gives the bands and U. TRIQS gives the orbitals and lattice sums, and w2dynamics the Monte Carlo, which TRIQS repeats. Our own scripts run the loop, fit the self-energy, and derive gaps, masses and γ.", "caveats": ["A broad band may give none, though it holds many states. The gap is found from a self-energy that is continued from imaginary frequencies, so gaps that differ by under about 0.4 eV may differ only by noise.", "Hund's coupling, the double counting and the use of a U on anions were chosen here to suit measured gaps, masses and heat capacities, perhaps including this crystal's."]}, "notes": ["DFT+DMFT of the paramagnet at 600 K, by w2dynamics and TRIQS on Quantum ESPRESSO's r²SCAN bands without spin (with a GGA's pseudopotentials). The p levels are lowered by a fixed U, from linear response in other compounds: 2 eV on Sb. The d shells have U from linear response in PBEsol and J at 70% of the free atom's: 8.4 and 0.93 eV for Ni. The double counting is fixed at the bands' own d counts, which holds the shells near those, in place of the density's feedback."], "structure": {"cell": {"a": 6.33}, "sites": [["Y", "4a", 0, 0, 0], ["Ni", "4c", 0.25, 0.25, 0.25], ["Sb", "4b", 0.5, 0.5, 0.5]], "relaxed_in": "r²SCAN", "starting_structure": "a measured one from the Crystallography Open Database"}, "values": {"paramagnet's_state_by_DMFT_(insulator_semimetal_bad_metal_damped_metal_or_Fermi_liquid)": "insulator", "paramagnet's_gap_by_DMFT_in_eV": 0.3, "magnetic_ions'_share_of_the_states_at_the_poorer_edge_of_the_gap_by_DMFT_taken_as_0_if_there_is_no_gap_or_a_wide_band_sets_it_in_%": 0, "mass_enhancement_by_DMFT": null, "electronic_heat_capacity_coefficient_γ_by_DMFT_per_formula_unit_in_mJ/(mol_K²)": null, "paramagnet's_largest_lasting_local_moment_along_one_axis_by_DMFT_in_μB": 0, "largest_instantaneous_local_moment_along_one_axis_by_DMFT_in_μB": 0.92}, "notes_on_the_results": {"notes": ["The paramagnet is an insulator, with a gap of 0.3 eV, where the bands have a gap of 0.4 eV. In their nearest 0.5 eV, the main bodies of states are 40% Ni d on the filled side and 28% Ni d on the empty one. They begin 0.3 eV further apart than the gap's edges, so the few states that set it may be of another kind.", "Ni's d shell holds 9.14 electrons with its share of the bonds (9.04 in the bands), and that number fluctuates by ±0.65. Electrons in each orbital: t₂ 1.83 × 3; e 1.83 × 2.", "Ni's moment is 0.92 μB at any instant, as a root mean square along one axis, and 0.00 μB of that lasts rather than being screened. Its d states peak at about −1.5 eV from the middle of the gap. Peaks that lie over 1 eV away are rough, and may merge. A broad band may give none, though it holds many states. The gap is found from a self-energy that is continued from imaginary frequencies, so gaps that differ by under about 0.4 eV may differ only by noise."], "on_the_method": {"caveats": ["In their nearest 0.5 eV, the main bodies of states are 40% Ni d on the filled side and 28% Ni d on the empty one. They begin 0.3 eV further apart than the gap's edges, so the few states that set it may be of another kind."]}}, "run_times": {"this_calculation": ["Quantum ESPRESSO, DFPT@PBEsol linear-response Hubbard U with its ground state (3 atoms, 1 perturbed atom, coarse k- and q-meshes): 28 s on 16 vCPUs (Intel Xeon)."]}}